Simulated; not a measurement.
{"material": "amorphous SiO₂/largely crystalline HfO₂ with an oxide layer of Pr, at 10.9×10¹⁴ cations/cm²", "family": "thinner and thicker dipole layers between amorphous silica and largely crystalline hafnia", "design": {"dopant": "Pr", "codopant": null, "share": 50, "cations": 12}, "added_cations_1e14_per_cm2": {"Pr": 10.88}, "method": "Learned potentials made this structure. NEP89 quenched the two films, and PET-MAD relaxed them, and then, with every mass set to 25 u, melted the middle of the stack at 5000 K, held it at 3200 K for 4.5 ps, cooled it to 1400 K in 9 ps and then to 100 K, and relaxed it. r²SCAN in our DFT code at 500 eV (PAW, Γ point, dipole correction) then relaxed it for up to 12 steps, towards 0.12 eV/Å. Atoms tagged 0 stayed where the potentials put them, and those tagged 2 moved as one body. The undoped stacks' and crystalline oxides' values were calculated beforehand in our DFT code, with the same PAW files. A threshold shift is the vacuum step of a blank, which is the same stack with a layer of HfO₂, less this stack's. The learned potential is poor for open 4f shells, so it melted La in place of Pr, and only the DFT relaxation tells the two apart. There Pr is trivalent, with its 4f electrons held in the core, so their levels are left out of the gap. The blank's layer has as many cations as this one. What HSE06 adds to the blank is taken from a blank with eight. No cell was tested for whether bonds still join the silica to the hafnia.", "check_against_measurements": "At this dose the method failed its check. With La, Al and Y, mean shifts from the blank were 0.37 V off, where predicting no shift gives 0.29, though the three came out in the measured order. From the stack with no layer, which wasn't the check's zero, they were 0.20 V off. The measured values were interpolated or scaled from other doses, and the other elements and quantities are unchecked at this one. No measured shift was compared for Pr.", "limits": "There is no silicon channel, gate metal or fixed charge, and the layer was put at the interface by hand. The potentials have no explicit long-range electrostatics. PET-MAD's energies favour large dipoles more than r²SCAN's do, so it probably exaggerates differences between layers. The slab's free faces can set its gap. The melt's height is fixed by an assumed volume for each oxide, which the added thickness mostly repeats.", "note": "This is one small glass. Its step scatters from glass to glass by 0.6 to 1.2 V, depending on the layer, so only the mean of many is a prediction. A state's shares are as our DFT code divides it among the atoms, and another division would give other shares.", "caution": "Some of these results are doubtful; see the notes after them.", "zero_of_the_shifts": "The blank only adds HfO₂ to HfO₂, which should shift nothing, yet its vacuum step lies 0.41 ± 0.05 V from that of the stack with no layer, for an unknown cause. So the zero of these shifts is unsure by about that much, and those from the blank were mostly more negative than the measured ones.", "threshold_shift_of_all_cells_V": {"mean": -0.858, "standard_error": 0.08, "cells": 127, "mean_from_the_stack_with_no_layer": -0.445}, "r2SCAN": {"vacuum_step_hafnia_less_silica_eV": -0.729, "slab_gap_eV": 3.864, "highest_filled_state_shares": {"O": 0.95, "Si": 0.0, "Hf": 0.04, "Pr": 0.0}, "lowest_empty_state_shares": {"O": 0.52, "Si": 0.0, "Hf": 0.06, "Pr": 0.41}, "threshold_shift_V": -0.61, "largest_force_left_eV_per_angstrom": 0.105, "dopants": {"Pr": {"effective_coordination_number": 5.98, "oxygen_bond_angstrom": 2.442, "share_of_its_oxygens_on_Si": 0.39, "share_of_its_oxygens_on_Hf": 0.67}}, "Si_O_Si_bridges": 43, "oxygens_on_one_Si": 12, "O_O_bonds": 0}, "structure_from_the_learned_potentials": {"cell_angstrom": [10.5, 10.5, 31.0], "elements": "O O O O O O O O O O Si O O Si O Si O Si Si Si O O Si O Si Si O O O O O O O O O Si Si Si Si O O O O Si Si Si Si O O O O O O Si O Si Si Si O Si Si O O O Si O O O O O O O Hf O O Hf O O O Hf Hf O Hf O Hf Hf Hf Hf O Hf O O Hf O O O Hf Hf Hf O O O O O O O O O O O O Hf Hf O Hf Hf O O O Hf O O Hf O O O O O Hf O O O O O O Hf O O Hf O O O O Hf Pr Pr O O Pr O Pr Pr O Pr O Pr O O O Pr O O O Pr Pr O O O O Pr O O O Pr", "tags": "000000101001100110010111001110000001011111110011010100101011101010111111111211222211112211212122112222211112221211221211111121212122122122112222111111111111111111111111111111", "positions_angstrom": [[5.554, 1.892, 6.277], [6.562, 4.452, 5.769], [10.26, 9.547, 7.714], [0.335, 1.472, 8.833], [4.855, 10.169, 7.641], [3.696, 0.195, 5.301], [1.176, 4.726, 10.361], [0.95, 10.071, 5.388], [0.972, 2.327, 11.658], [6.982, 8.707, 7.742], [5.445, 3.518, 6.571], [1.886, 7.748, 15.208], [2.951, 3.444, 11.85], [2.313, 3.588, 6.205], [0.058, 5.784, 7.98], [3.501, 7.329, 9.654], [6.842, 7.764, 11.534], [0.138, 5.9, 6.365], [1.889, 1.726, 8.437], [7.106, 9.021, 12.521], [4.656, 7.613, 8.547], [2.51, 6.302, 8.899], [3.429, 7.823, 15.741], [8.028, 3.87, 9.86], [2.177, 0.62, 5.761], [10.296, 10.442, 9.043], [0.422, 2.84, 14.875], [9.854, 7.761, 16.723], [9.866, 4.273, 11.978], [8.821, 9.131, 5.684], [3.919, 3.954, 6.113], [5.776, 3.847, 8.161], [0.394, 7.495, 6.016], [2.238, 0.575, 7.369], [6.264, 9.827, 5.501], [5.428, 0.296, 11.094], [7.304, 8.705, 6.129], [2.654, 1.833, 11.434], [0.974, 5.94, 9.322], [1.39, 4.744, 13.335], [8.704, 0.128, 9.362], [8.299, 9.955, 11.878], [2.583, 8.551, 10.207], [5.78, 6.528, 11.391], [7.601, 5.665, 6.211], [6.919, 4.729, 8.965], [8.186, 0.668, 10.765], [5.761, 9.978, 12.497], [7.612, 5.646, 7.834], [6.24, 5.589, 10.157], [9.173, 5.46, 5.765], [9.03, 1.891, 11.361], [2.057, 3.175, 7.752], [10.387, 9.056, 6.172], [0.429, 9.862, 10.396], [5.102, 0.3, 6.157], [1.482, 4.061, 14.846], [5.566, 8.991, 8.507], [4.243, 6.86, 11.012], [1.093, 8.45, 10.884], [8.563, 3.494, 11.391], [7.103, 7.134, 5.674], [7.502, 8.571, 14.004], [1.957, 2.213, 5.338], [1.082, 3.963, 11.812], [1.336, 4.87, 5.855], [5.412, 9.597, 10.008], [0.886, 8.385, 12.453], [5.718, 5.856, 12.838], [0.343, 7.199, 10.145], [2.706, 1.564, 9.803], [6.682, 1.205, 10.642], [0.887, 9.154, 16.427], [5.957, 3.393, 20.162], [6.642, 8.285, 19.544], [1.323, 7.23, 24.167], [6.866, 2.598, 16.952], [8.038, 9.824, 21.531], [8.322, 5.865, 25.643], [10.073, 4.565, 25.272], [4.825, 1.981, 24.17], [4.825, 5.862, 25.639], [10.002, 6.235, 21.515], [9.919, 7.202, 19.733], [2.749, 5.143, 17.375], [1.474, 8.209, 19.956], [6.571, 9.814, 25.269], [6.576, 4.569, 25.27], [8.222, 7.036, 22.036], [6.599, 0.851, 21.405], [6.571, 8.341, 23.877], [4.211, 1.514, 17.53], [1.322, 1.979, 24.171], [8.267, 1.943, 21.993], [1.322, 8.67, 25.692], [8.321, 0.612, 25.646], [3.52, 0.294, 21.42], [9.916, 0.692, 21.553], [10.071, 9.816, 25.27], [3.074, 3.091, 23.885], [10.073, 3.091, 23.884], [8.32, 8.671, 25.689], [4.826, 3.422, 25.696], [3.167, 9.168, 20.286], [7.499, 0.754, 19.473], [5.293, 9.765, 21.847], [10.273, 4.513, 20.573], [4.819, 0.612, 25.642], [10.073, 8.341, 23.88], [3.073, 8.342, 23.88], [4.954, 1.835, 14.558], [8.322, 7.229, 24.164], [4.233, 2.63, 19.329], [7.008, 9.383, 16.896], [4.822, 7.23, 24.165], [3.074, 4.565, 25.272], [1.113, 1.861, 22.062], [1.324, 5.861, 25.64], [10.256, 1.791, 19.769], [6.566, 8.209, 21.498], [4.507, 8.251, 14.617], [7.429, 3.562, 12.525], [5.049, 2.896, 16.275], [1.224, 7.117, 21.84], [8.324, 3.422, 25.696], [4.996, 0.801, 19.963], [10.07, 5.813, 23.684], [4.415, 4.155, 17.869], [8.323, 1.979, 24.171], [4.794, 1.915, 22.121], [1.322, 3.419, 25.699], [3.065, 0.564, 23.685], [3.271, 9.074, 16.777], [3.073, 5.814, 23.685], [10.068, 0.563, 23.686], [1.293, 3.112, 20.422], [4.822, 8.67, 25.693], [6.57, 0.564, 23.685], [8.374, 9.925, 15.531], [9.471, 3.508, 17.3], [1.32, 0.611, 25.644], [6.574, 5.814, 23.682], [6.576, 3.092, 23.882], [3.071, 9.817, 25.27], [8.04, 2.85, 19.044], [0.769, 1.85, 17.207], [4.381, 1.41, 11.538], [2.921, 3.696, 15.551], [8.777, 9.303, 18.93], [2.369, 0.606, 12.551], [10.074, 5.782, 17.809], [8.306, 3.361, 15.146], [1.873, 6.55, 18.504], [3.699, 0.012, 14.337], [1.654, 3.685, 18.376], [0.117, 0.592, 13.243], [8.469, 1.055, 14.481], [8.542, 5.733, 15.108], [1.076, 5.266, 15.918], [5.153, 3.537, 12.876], [0.944, 9.355, 18.386], [1.575, 0.339, 15.452], [2.609, 1.51, 19.98], [10.342, 6.937, 14.122], [6.32, 6.569, 15.035], [9.65, 0.085, 16.964], [3.167, 3.98, 20.599], [5.068, 6.956, 21.99], [4.017, 6.463, 16.389], [4.928, 4.65, 21.918], [10.074, 9.228, 14.654], [0.287, 9.59, 20.896], [5.927, 4.316, 15.044], [5.115, 9.737, 18.267]]}, "structure_after_r2SCAN": {"cell_angstrom": [10.5, 10.5, 31.0], "elements": "O O O O O O O O O O Si O O Si O Si O Si Si Si O O Si O Si Si O O O O O O O O O Si Si Si Si O O O O Si Si Si Si O O O O O O Si O Si Si Si O Si Si O O O Si O O O O O O O Hf O O Hf O O O Hf Hf O Hf O Hf Hf Hf Hf O Hf O O Hf O O O Hf Hf Hf O O O O O O O O O O O O Hf Hf O Hf Hf O O O Hf O O Hf O O O O O Hf O O O O O O Hf O O Hf O O O O Hf Pr Pr O O Pr O Pr Pr O Pr O Pr O O O Pr O O O Pr Pr O O O O Pr O O O Pr", "tags": "000000101001100110010111001110000001011111110011010100101011101010111111111211222211112211212122112222211112221211221211111121212122122122112222111111111111111111111111111111", "positions_angstrom": [[5.554, 1.892, 6.277], [6.562, 4.452, 5.769], [10.26, 9.547, 7.714], [0.335, 1.472, 8.833], [4.855, 10.169, 7.641], [3.696, 0.195, 5.301], [1.185, 4.632, 10.272], [0.95, 10.071, 5.388], [0.986, 2.229, 11.607], [6.982, 8.707, 7.742], [5.445, 3.518, 6.571], [1.858, 7.486, 15.04], [2.931, 3.402, 11.795], [2.313, 3.588, 6.205], [0.058, 5.784, 7.98], [3.478, 7.313, 9.617], [6.75, 7.73, 11.362], [0.138, 5.9, 6.365], [1.889, 1.726, 8.437], [7.051, 8.942, 12.386], [4.656, 7.613, 8.547], [2.503, 6.284, 8.85], [3.406, 7.607, 15.518], [8.034, 3.853, 9.823], [2.177, 0.62, 5.761], [10.296, 10.442, 9.043], [0.42, 2.654, 14.68], [9.887, 7.448, 16.52], [9.872, 4.211, 11.892], [8.821, 9.131, 5.684], [3.919, 3.954, 6.113], [5.776, 3.847, 8.161], [0.394, 7.495, 6.016], [2.238, 0.575, 7.369], [6.264, 9.827, 5.501], [5.426, 0.309, 11.067], [7.304, 8.705, 6.129], [2.669, 1.778, 11.402], [0.987, 5.898, 9.308], [1.358, 4.67, 13.229], [8.698, 0.131, 9.304], [8.265, 9.864, 11.772], [2.567, 8.55, 10.142], [5.707, 6.481, 11.348], [7.601, 5.665, 6.211], [6.919, 4.729, 8.965], [8.176, 0.627, 10.719], [5.746, 9.956, 12.451], [7.612, 5.646, 7.834], [6.166, 5.515, 10.143], [9.173, 5.46, 5.765], [9.043, 1.827, 11.322], [2.057, 3.175, 7.752], [10.387, 9.056, 6.172], [0.396, 9.827, 10.395], [5.102, 0.3, 6.157], [1.477, 3.873, 14.673], [5.566, 8.991, 8.507], [4.166, 6.807, 10.99], [1.103, 8.421, 10.863], [8.562, 3.426, 11.34], [7.103, 7.134, 5.674], [7.448, 8.396, 13.829], [1.957, 2.213, 5.338], [1.087, 3.872, 11.724], [1.336, 4.87, 5.855], [5.389, 9.608, 9.99], [0.916, 8.39, 12.432], [5.707, 5.81, 12.792], [0.37, 7.132, 10.178], [2.726, 1.51, 9.771], [6.689, 1.194, 10.602], [0.833, 8.889, 16.243], [5.917, 3.051, 19.897], [6.532, 7.909, 19.241], [1.224, 6.853, 23.852], [6.881, 2.295, 16.739], [7.948, 9.455, 21.215], [8.223, 5.488, 25.328], [9.974, 4.188, 24.957], [4.726, 1.604, 23.855], [4.726, 5.485, 25.324], [9.892, 5.869, 21.212], [9.823, 6.88, 19.468], [2.761, 4.893, 17.151], [1.408, 7.863, 19.709], [6.472, 9.437, 24.954], [6.476, 4.192, 24.955], [8.115, 6.654, 21.724], [6.513, 0.48, 21.088], [6.472, 7.965, 23.562], [4.215, 1.219, 17.238], [1.223, 1.603, 23.856], [8.177, 1.594, 21.67], [1.222, 8.293, 25.377], [8.222, 0.235, 25.332], [3.423, -0.045, 21.117], [9.835, 0.345, 21.25], [9.972, 9.439, 24.955], [2.975, 2.714, 23.571], [9.974, 2.715, 23.569], [8.221, 8.294, 25.374], [4.727, 3.045, 25.382], [3.09, 8.828, 20.021], [7.398, 0.373, 19.162], [5.205, 9.411, 21.529], [10.145, 4.173, 20.201], [4.72, 0.235, 25.327], [9.974, 7.964, 23.565], [2.974, 7.966, 23.565], [4.986, 1.693, 14.353], [8.223, 6.853, 23.85], [4.173, 2.296, 19.06], [6.933, 8.978, 16.592], [4.723, 6.853, 23.85], [2.975, 4.188, 24.957], [1.031, 1.514, 21.752], [1.224, 5.484, 25.326], [10.187, 1.453, 19.464], [6.464, 7.846, 21.191], [4.464, 8.083, 14.399], [7.427, 3.486, 12.469], [5.088, 2.68, 16.084], [1.113, 6.744, 21.559], [8.225, 3.046, 25.382], [4.902, 0.467, 19.68], [9.971, 5.436, 23.37], [4.383, 3.879, 17.679], [8.224, 1.602, 23.857], [4.697, 1.567, 21.814], [1.223, 3.042, 25.385], [2.966, 0.187, 23.371], [3.25, 8.872, 16.547], [2.974, 5.438, 23.371], [9.969, 0.186, 23.372], [1.226, 2.784, 20.123], [4.723, 8.293, 25.378], [6.471, 0.187, 23.371], [8.317, 9.752, 15.325], [9.402, 3.242, 17.081], [1.221, 0.234, 25.329], [6.475, 5.437, 23.367], [6.476, 2.715, 23.568], [2.972, 9.44, 24.955], [8.013, 2.496, 18.841], [0.613, 1.594, 16.963], [4.41, 1.46, 11.459], [2.94, 3.515, 15.318], [8.709, 8.916, 18.65], [2.448, 0.521, 12.481], [10.107, 5.429, 17.614], [8.244, 3.2, 14.954], [1.857, 6.25, 18.321], [3.679, -0.14, 14.306], [1.611, 3.407, 18.11], [0.16, 0.37, 13.114], [8.523, 0.9, 14.328], [8.527, 5.552, 14.994], [1.063, 5.044, 15.763], [5.132, 3.49, 12.801], [0.898, 9.052, 18.184], [1.487, 0.113, 15.263], [2.523, 1.19, 19.66], [10.32, 6.706, 14.033], [6.344, 6.482, 14.959], [9.563, -0.216, 16.824], [3.084, 3.63, 20.346], [4.983, 6.583, 21.678], [4.02, 6.273, 16.21], [4.868, 4.269, 21.643], [9.98, 9.005, 14.512], [0.183, 9.236, 20.636], [5.93, 4.18, 14.959], [5.088, 9.418, 18.009]]}, "notes_on_the_results": {"known_limit": "Where our DFT code holds a lanthanide's 4f shell in the core, it uses pslibrary's PAW files with an added f projector. That projector was set by agreement with VASP, so a repeat in VASP isn't wholly independent. "}, "run_times": ["melt and quench of 2 cells with the learned potential PET-MAD, 64 runs (174 atoms): 2,315 to 6,805 s each on 4 vCPUs (AMD EPYC, Intel Xeon).", "r²SCAN relaxation in our DFT code, 128 runs (174 atoms): 188 to 1,014 s each on 16 vCPUs (AMD EPYC, Intel Xeon).", "HSE06 single point in our DFT code, 4 runs (174 atoms): 614 to 946 s each on 16 vCPUs (AMD EPYC, Intel Xeon)."]}